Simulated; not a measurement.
{"formula": "LaSbO4", "space_group": "P2_1/c", "property": "electronic permittivity and Born charges", "method": {"name": "HSE06 perturbation theory, with the ions held, on the structure from r²SCAN", "program": "our DFT code", "known_error": "In our tests of HSE06 on 19 crystals without moments, the electronic permittivity was typically 2% from the measured one, and at worst 35% too low."}, "notes": ["Those differ slightly, which adds to the error of any difference between the runs, and can by itself fail a check.", "The indices and the reflectance, at normal incidence, hold well below the gap and above the vibrations, and the polarisability is by Clausius and Mossotti's relation. A single permittivity is a mean over directions, and the single index and the reflectance follow from the mean electronic permittivity. The principal indices are listed lowest first, and the birefringence is their spread.", "Tensors have x along a and y in the plane of a and b, and a Born tensor is that of the atom at its site's listed position, with a row for each direction of the field. An element's sites are numbered in the structure's order.", "The structure's stability wasn't tested in HSE06.", "The values leave out spin–orbit coupling.", "The remaining notes are on the crystal's structure and ground state.", "The gap in r²SCAN is typically 20 to 30% too narrow, by our tests."], "caution": "The crystal's structure or ground state is in some doubt; see the notes after the results.", "structure": {"cell": {"a": 5.421, "b": 5.095, "c": 13.672, "beta": 109.52}, "sites": [["La", "4e", 0.1553, 0.1994, 0.1638], ["Sb", "4e", 0.4189, 0.2485, 0.4306], ["O", "4e", 0.0877, 0.1244, 0.333], ["O", "4e", 0.2563, 0.5638, 0.4722], ["O", "4e", 0.3632, 0.0714, 0.5552], ["O", "4e", 0.4948, 0.1045, 0.8136]], "relaxed_in": "r²SCAN", "starting_structure": "a calculated one from the Materials Project"}, "values": {"electronic_permittivity": 3.57, "refractive_index": 1.89, "principal_refractive_indices": [1.858, 1.887, 1.92], "birefringence": 0.062, "reflectance_below_the_gap": 0.095, "electronic_polarisability_Å3_per_formula_unit": 9.79, "electronic_permittivity_tensor": [[3.46, 0, 0.03], [0, 3.56, 0], [0.03, 0, 3.68]], "born_charges_e": [{"site": "La", "mean": 4.21, "tensor": [[4.45, -0.35, 0.1], [-0.26, 3.84, 0.06], [-0.04, 0.14, 4.35]]}, {"site": "Sb", "mean": 4.52, "tensor": [[3.85, 0.08, 0.05], [0.16, 4.9, -0.03], [0.22, 0.01, 4.8]]}, {"site": "O1", "mean": -2.18, "tensor": [[-2.05, -0.65, -0.11], [-0.56, -2.14, -0.05], [-0.11, -0.15, -2.36]]}, {"site": "O2", "mean": -2.18, "tensor": [[-2.11, 0.24, -0.55], [0.13, -2.21, -0.3], [-0.6, -0.23, -2.23]]}, {"site": "O3", "mean": -2.14, "tensor": [[-1.89, 0.48, 0.54], [0.5, -2.39, 0.23], [0.55, 0.13, -2.14]]}, {"site": "O4", "mean": -2.22, "tensor": [[-2.25, 0.85, -0.02], [0.94, -2.0, 0.14], [-0.02, 0.05, -2.42]]}]}, "ground_state": {"method": "r²SCAN", "program": "our DFT code", "energy_above_hull_meV_per_atom": 0, "magnetic_order": "none"}, "notes_on_the_results": {"notes": ["The remaining notes are on the crystal's structure and ground state.", "Only estimates put some other structures of this formula higher, so one may still be lower. They rest partly on a stored DFT result in ABINIT's r²SCAN, shifted by a fit to the scale of our DFT code's r²SCAN, and partly on a structure that a learned potential relaxed, and DFT didn't."]}, "run_times": {"this_property": ["Our DFT code, HSE06 single point (24 atoms, 9 k-points): 13 s on 16 vCPUs (AMD EPYC).", "Our DFT code, HSE06 DFPT permittivity and Born charges with their ground state (24 atoms, 9 k-points): 8.4 min on 16 vCPUs (AMD EPYC).", "Our DFT code, HSE06 DFPT permittivity and Born charges with their ground state (24 atoms, 36 k-points): 16 min on 32 vCPUs (AMD EPYC).", "Our DFT code, r²SCAN DFPT permittivity and Born charges with their ground state (24 atoms, 9 k-points): 45 s on 16 vCPUs (AMD EPYC).", "Our DFT code, r²SCAN DFPT permittivity and Born charges with their ground state (24 atoms, 32 k-points, further k-points of its own for the field's response): 30 s on 16 vCPUs (AMD EPYC).", "Together these used 11 vCPU-hours."]}}